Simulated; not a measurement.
{"formula": "Au2Se", "space_group": "Pn-3m", "property": "band gap", "method": {"name": "HSE06, without phonons or spin–orbit coupling, but for the values that name the coupling", "program": "dft", "known_error": "In our tests on 150 semiconductors to which it gave 1 to 4 eV, HSE06 missed the measured gap by 0.3 eV on average, and was up to about 1 eV too narrow in ionic ones."}, "notes": ["The change that spin–orbit coupling makes to the gap is from HSE06 made self-consistent with it.", "In our tests on 16 gaps under 4 eV, HSE06 with the coupling was 0.2 eV narrower than measured on average, and it can be 1 eV narrower in an ionic crystal."], "caution": "The crystal's structure or ground state is in some doubt; see the notes after the results.", "structure": {"origin_choice": 2, "cell": {"a": 5.503}, "sites": [["Au", "4b", 0, 0, 0], ["Se", "2a", 0.25, 0.25, 0.25]], "relaxed_in": "r²SCAN+rVV10", "starting_structure": "a calculated one from the Alexandria database"}, "values": {"band_gap_eV": 2.9, "gap_type": "direct", "valence_top_at": "Γ", "conduction_bottom_at": "Γ", "least_direct_gap_eV": 2.9, "band_gap_with_spin_orbit_eV": 2.62, "least_direct_gap_with_spin_orbit_eV": 2.62}, "ground_state": {"method": "r²SCAN+rVV10", "program": "dft", "energy_above_hull_meV_per_atom": 166, "band_gap_eV": 2.16, "band_gap_with_spin_orbit_eV": 1.88, "magnetic_order": "none"}, "notes_on_the_results": {"notes": ["The remaining notes are on the crystal's structure and ground state.", "Another structure of this formula, one built by analogy with a form of Ag₂Se, in space group Pnma, lies 38 meV per atom below the crystal."]}, "run_times": {"this_property": ["HSE06 single point with band energies (6 atoms, 54 k-points, bands at 3 k-points): 11 s on 16 vCPUs (AMD EPYC).", "HSE06 single point (6 atoms, 3×3×3 k-mesh): 5 s on 16 vCPUs (AMD EPYC).", "HSE06+SOC single point (6 atoms, 3×3×3 k-mesh): 29 s on 16 vCPUs (AMD EPYC).", "Together these used 12 vCPU-minutes."]}}